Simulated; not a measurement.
{"formula": "ZnGa2S4", "space_group": "I-4", "property": "relaxed structure and ground state", "method": {"name": "LAK", "program": "VASP 6.6.1", "in_general": "The crystal is relaxed with density functional theory in VASP, a plane-wave PAW code, using LAK, a meta-GGA functional, with spin. DFT starts from a learned potential's guess (PET-MAD or PET-OMat) where that lies near the starting structure, and from the starting structure too where the guess goes far. A few collinear magnetic orders are tried wherever a moment survives, and the relaxation keeps the starting symmetry unless such an order lowers it. All this is at 0 K, for perfectly ordered crystals, without zero-point energy, spin–orbit coupling, a Hubbard U or long-range dispersion forces. VASP gives the energies, forces and stresses, and our own optimiser moves the atoms and the cell, with the stress corrected for the finite cutoff."}, "structure": {"cell": {"a": 5.38, "c": 10.518}, "sites": [["Zn", "2a", 0, 0, 0], ["Ga", "2b", 0, 0, 0.5], ["Ga", "2c", 0, 0.5, 0.25], ["S", "8g", 0.2428, 0.2469, 0.6293]], "relaxed_in": "LAK", "starting_structure": "a calculated one from the Materials Project", "before_relaxation": {"space_group": "I-4", "cell": {"a": 5.309, "c": 10.415}, "sites": [["Zn", "2a", 0, 0, 0], ["Ga", "2b", 0, 0, 0.5], ["Ga", "2c", 0, 0.5, 0.25], ["S", "8g", 0.2409, 0.2506, 0.6301]]}}, "values": {"volume_Å3_per_atom": 21.74, "density_g_per_cm3": 3.63, "formation_energy_eV_per_atom": -0.97, "band_gap_eV": 3.19, "least_direct_gap_eV": 3.19, "magnetic_order": "none"}, "notes_on_the_results": {"notes": ["Relaxed ZnGa₂S₄: space group I-4, 7 atoms in the primitive cell, 21.74 Å³ per atom, 3.63 g/cm³", "Neighbours: Zn has 4 S at 2.37 Å [ZnS₄ tetrahedron]. Ga1 has 4 S at 2.31 Å [GaS₄ tetrahedron]. Ga2 has 4 S at 2.30 Å [GaS₄ tetrahedron]. S has 2 Ga at 2.30 and 2.31 Å and 1 Zn at 2.37 Å. The shortest Zn–Ga distance is 3.76 Å and Ga–Ga 3.76 Å.", "Formation energy: −0.970 eV per atom, from hcp Zn (space group P6_3/mmc), α-Ga (space group Cmce) and orthorhombic S₈ (space group Fddd).", "Magnetism: no moments survive from a start with parallel spins.", "Band gap (LAK): 3.19 eV, direct, at Γ."]}, "run_times": {"this_calculation": ["VASP, LAK single point, 2 runs (7 atoms): 1.8 min (32 k-points, spin-polarised, light settings) and 3.7 min (128 k-points) on 4 vCPUs (AMD EPYC).", "The learned potential PET-OMat, finite-difference Hessian to precondition DFT's relaxation (7 atoms): 8 s on 4 vCPUs (AMD EPYC).", "VASP, LAK relaxation (7 atoms, 32 k-points, 3 steps): 4.0 min on 4 vCPUs (AMD EPYC).", "VASP, LAK single point with band energies (7 atoms, 75 k-points, bands at 123 k-points): 9.4 min on 4 vCPUs (AMD EPYC).", "Together these used 77 vCPU-minutes."]}}